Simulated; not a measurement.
{"formula": "NdGaO3", "space_group": "Pnma", "property": "the phonon spectrum, its stability, and the vibrational entropy and zero-point energy", "method": {"name": "harmonic phonons, starting from the crystal as relaxed in r²SCAN", "program": "dft", "settings": {"functional": "r2SCAN"}, "run_in": "r²SCAN", "as_run": ["Harmonic phonons with r²SCAN, by frozen waves at 8 distinct wavevectors, interpolated by phonopy from a superlattice that is at least 10 Å across. The LO–TO splitting is from Born charges and ε∞ found by perturbation theory with r²SCAN."], "by_quantity": ["standard entropy: r²SCAN, harmonic, at 298 K", "heat capacity: r²SCAN, harmonic, at constant volume, at 298 K", "highest phonon at Γ without LO–TO splitting: r²SCAN, harmonic"], "in_general": "Force constants come from frozen waves, after relaxing the crystal again if the functional is another, and the LO–TO splitting from Born charges. Anharmonicity is left out, so a structure that heat keeps stable can have imaginary modes. Soft modes depend strongly on the cell, and therefore on the functional. Nine in ten simple crystals' entropies lie within 6% of measured ones (76 tests; CRC Handbook; Robie and Hemingway, 1995). The DFT code gives the forces and Born charges. Our own scripts find the force constants and frequencies at the calculated wavevectors. phonopy interpolates between them, and the scripts sum over its modes.", "caveats": ["Our PAW files hold the 4f electrons of Nd in the core, as those of a trivalent ion, so its 4f moments and levels are left out unless a method treats that shell by name."]}, "notes": ["Harmonic phonons with r²SCAN, by frozen waves at 8 distinct wavevectors, interpolated by phonopy from a superlattice that is at least 10 Å across. The LO–TO splitting is from Born charges and ε∞ found by perturbation theory with r²SCAN.", "Dispersion: every mode's frequency in cm⁻¹ along three lines from Γ, in the reciprocal axes of the conventional cell, up to the wave that doubles the primitive cell. A point with * is interpolated. At ζ = 0 the modes have the field of a long wave along that line."], "structure": {"cell": {"a": 5.516, "b": 7.721, "c": 5.433}, "sites": [["Nd", "4c", 0.0445, 0.25, 0.4893], ["Ga", "4a", 0, 0, 0], ["O", "4c", 0.4823, 0.25, 0.5802], ["O", "8d", 0.2117, 0.543, 0.7126]], "relaxed_in": "r²SCAN", "starting_structure": "a measured one from the Crystallography Open Database"}, "values": {"has_no_imaginary_phonon_by_r²SCAN": true, "lowest_optical_phonon_at_Γ_(negative_if_imaginary)_by_r²SCAN_in_cm⁻¹": 94, "highest_phonon_at_Γ_without_the_LO_shift_by_r²SCAN_in_cm⁻¹": 695, "lowest_phonon_among_the_waves_that_double_the_cell_(negative_if_imaginary)_by_r²SCAN_in_cm⁻¹": 70, "most_imaginary_phonon_(negative_or_0_if_there_is_none)_by_r²SCAN_in_cm⁻¹": 0, "top_of_the_phonon_spectrum_by_r²SCAN_in_cm⁻¹": 695, "mean_phonon_frequency_by_r²SCAN_in_cm⁻¹": 328, "ratio_of_the_lowest_phonon_gap's_upper_edge_to_its_lower_(1_if_there_is_no_gap)_by_r²SCAN": 1.04, "zero-point_energy_by_r²SCAN_in_meV_per_atom": 61.0, "vibrational_entropy_at_298_K_by_r²SCAN_in_J/(K·mol_of_atoms)": 20.4, "harmonic_heat_capacity_at_298_K_by_r²SCAN_in_J/(K·mol_of_atoms)": 19.8}, "notes_on_the_results": {"notes": ["Stability: no mode is imaginary at the wavevectors that were calculated, and the interpolation finds none between them, though it can miss a weak instability to a uniform strain.", "At Γ the optical modes are at 94, 98, 112, 119, 120, 147, 149, 156, 166, 169, 172, 177, 179, 180, 195, 203, 231, 234, 240, 254, 269, 272, 281, 285, 294, 294, 298 (×2), 305, 319, 337, 343, 347, 353, 355, 361, 371, 381, 398, 399, 405, 433, 454, 460, 463, 475, 523, 533, 544, 551, 565, 573, 578, 597, 622, 669 and 695 cm⁻¹. That is without the field of a longitudinal wave, which raises no mode above the highest. No mode elsewhere is higher.", "On the zone's boundary, where a wave doubles the cell, the lowest mode at each point is 70 cm⁻¹ at q = (1/2, 0, 1/2), 73 cm⁻¹ at q = (0, 1/2, 0), 80 cm⁻¹ at q = (0, 0, 1/2), 81 cm⁻¹ at q = (1/2, 1/2, 0), 82 cm⁻¹ at q = (1/2, 0, 0), 85 cm⁻¹ at q = (0, 1/2, 1/2) and 87 cm⁻¹ at q = (1/2, 1/2, 1/2). The softest has 83% of its kinetic energy on Nd. Nd moves furthest. Here q is in the reciprocal axes of the conventional cell.", "Branches, with each element's share of their kinetic energy: 56 from 0 to 597 cm⁻¹ (57% O, 21% Nd, 21% Ga); 4 from 622 to 695 cm⁻¹ (96% O). The gap between them is 25 cm⁻¹ wide, and the frequency of its upper edge is 1.04 times that of its lower edge.", "The mean frequency is 328 cm⁻¹. By element it is 139 for Nd, 241 for Ga and 420 for O. At 298 K the root-mean-square displacement along one axis, averaged over all directions, is 0.067 Å for Nd, 0.059 Å for Ga and 0.075 Å for O.", "The zero-point energy is 61.0 meV per atom, and the vibrational free energy, with it, is 33 meV per atom at 298 K, −57 at 600 K and −233 at 1000 K. At 298 K the entropy is 20.4 and the heat capacity at constant volume 19.8 J/(K·mol of atoms), which is 80% of 3R. These leave out anharmonicity and thermal expansion.", "Along (ζ, 0, 0), ζ = 0: 0 (×3), 94, 98, 112, 119, 121, 147, 149, 156, 166, 169, 172, 177, 180, 190, 195, 203, 231, 234, 245, 254, 269, 272, 281, 290, 294, 298 (×2), 305, 317, 337, 343, 347, 353, 355, 362, 371, 381, 398, 399, 405, 426, 454, 460, 463, 475, 502, 523, 544, 547, 551, 573, 578, 597, 622, 639, 669, 695; ζ = 1/4*: 47, 57, 68, 98, 106, 114, 117, 118, 135, 136, 139, 146, 173, 174, 184, 193, 198, 207, 225, 234, 234, 246, 251, 264, 272, 282, 283, 289, 297, 303, 303, 324, 331, 345, 350, 353, 356, 358, 366, 396, 404, 414, 433, 441, 448, 454, 475, 481, 504, 520, 528, 543, 547, 562, 575, 582, 643, 647, 665, 690; ζ = 1/2: 82 (×2), 94 (×2), 102 (×2), 119 (×2), 123 (×2), 135 (×2), 169 (×2), 208 (×2), 217 (×2), 224 (×2), 248 (×2), 249 (×2), 275 (×2), 280 (×2), 303 (×2), 313 (×2), 335 (×2), 349 (×2), 352 (×2), 405 (×2), 408 (×2), 439 (×2), 473 (×2), 496 (×2), 504 (×2), 533 (×2), 539 (×2), 567 (×2), 654 (×2), 676 (×2).", "Along (0, ζ, 0), ζ = 0: 0 (×3), 94, 98, 112, 119, 120, 147, 149, 156, 166, 169, 172, 177, 179, 195, 197, 203, 231, 234, 240, 254, 269, 281, 285, 286, 294, 298 (×2), 305, 319, 319, 337, 343, 353, 355, 362, 371, 381, 398, 399, 405, 433, 454, 460, 463, 475, 521, 523, 534, 544, 555, 565, 573, 597, 622, 644, 669, 695; ζ = 1/4*: 40, 41, 66, 92, 94, 110, 121, 123, 142, 142, 150, 161, 167, 173, 174, 177, 204, 208, 212, 229, 234, 236, 249, 272, 273, 287, 288, 293, 296, 298, 307, 314, 317, 332, 346, 349, 355, 363, 368, 382, 397, 402, 422, 441, 452, 452, 469, 481, 514, 523, 528, 531, 556, 563, 576, 594, 626, 641, 676, 693; ζ = 1/2: 73 (×2), 74 (×2), 116 (×2), 123 (×2), 137 (×2), 138 (×2), 168 (×2), 176 (×2), 218 (×2), 224 (×2), 232 (×2), 252 (×2), 281 (×2), 288 (×2), 297 (×2), 312 (×2), 321 (×2), 351 (×2), 352 (×2), 377 (×2), 398 (×2), 447 (×2), 456 (×2), 476 (×2), 504 (×2), 527 (×2), 560 (×2), 585 (×2), 634 (×2), 687 (×2).", "Along (0, 0, ζ), ζ = 0: 0 (×3), 94, 98, 112, 119, 120, 147, 149, 156, 166, 169, 172, 179, 180, 192, 195, 203, 231, 234, 240, 260, 269, 272, 285, 294, 294, 298 (×2), 301, 319, 337, 340, 343, 347, 355, 356, 362, 371, 398, 399, 405, 433, 454, 460, 463, 475, 523, 534, 544, 551, 562, 565, 573, 578, 622, 649, 669, 695; ζ = 1/4*: 47, 55, 88, 92, 100, 102, 119, 119, 135, 135, 138, 152, 172, 182, 186, 186, 193, 209, 222, 224, 237, 247, 254, 271, 274, 275, 283, 286, 298, 299, 301, 309, 325, 339, 348, 352, 355, 366, 368, 373, 408, 411, 426, 428, 433, 452, 462, 506, 521, 533, 538, 539, 552, 557, 561, 574, 652, 654, 666, 692; ζ = 1/2: 80 (×2), 93 (×2), 93 (×2), 121 (×2), 124 (×2), 142 (×2), 176 (×2), 206 (×2), 212 (×2), 222 (×2), 243 (×2), 255 (×2), 258 (×2), 279 (×2), 300 (×2), 307 (×2), 323 (×2), 353 (×2), 355 (×2), 403 (×2), 403 (×2), 411 (×2), 465 (×2), 493 (×2), 506 (×2), 536 (×2), 553 (×2), 566 (×2), 659 (×2), 681 (×2)."]}, "run_times": {"this_calculation": ["r²SCAN single point, 21 runs (20 atoms, 64 k-points): 24 to 62 s each on 4 vCPUs, summing to 17 min.", "r²SCAN single point, 60 runs (40 atoms, 32 k-points): 16 to 88 s each on 16 vCPUs, summing to 28 min.", "r²SCAN DFPT permittivity and Born charges with their ground state (20 atoms, 36 k-points, 144-point k-mesh for the field's response in a reduced basis): 2.4 min on 16 vCPUs (Intel Xeon).", "phonopy, phonon spectrum and thermal properties from given force constants (20 atoms): 7 s on 4 vCPUs (Intel Xeon).", "phonopy, phonon dispersion from given force constants (20 atoms): 1 s on 4 vCPUs (Intel Xeon).", "Together these used 9.3 vCPU-hours."]}}